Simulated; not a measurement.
{"formula": "Ti2CN", "space_group": "P4/mmm", "property": "a calculation that gave no result", "of": {"calculation": "a search for hops in a learned potential", "settings": {"ion": "N", "by": "interstitial"}}, "method": {"name": "a search for hops in a learned potential, for the crystal as relaxed in r²SCAN", "program": "UPET 0.3.1, and the DFT code"}, "caution": "The crystal's structure or ground state is in some doubt; see the notes after the results.", "structure": {"cell": {"a": 3.025, "c": 4.275}, "sites": [["Ti", "1a", 0, 0, 0], ["Ti", "1d", 0.5, 0.5, 0.5], ["C", "1b", 0, 0, 0.5], ["N", "1c", 0.5, 0.5, 0]], "relaxed_in": "r²SCAN", "starting_structure": "an ordered model of a disordered alloy, made by putting other elements into a structure from the Materials Project or the Crystallography Open Database and relaxing it with the learned potential PET-OMat"}, "ground_state": {"method": "r²SCAN", "program": "dft", "energy_above_hull_meV_per_atom": 6, "magnetic_order": "none"}, "notes_on_the_results": {"notes": ["No barrier is given for interstitial N, since the search in the learned potential failed to reach the saddle of a hop that may decide the barrier, and a second search, in PET-OMat, gave no sound path either. So DFT had no sound path to calculate. The search ran in the learned potential PET-MAD, in a supercell of 64 atoms that repeats every 8.6 Å, with the crystal's lattice held. The interstitial and its saddles were then relaxed again in a cell of 320 atoms (16.0 Å), whose energies are given. The interstitial can rest in several forms. The lowest turned up only along one of the paths, and is at (0.00, 0.00, 0.35), with 1 C at 1.23 Å and 1 Ti at 1.81 Å. Form A, which is 0.28 eV higher, is at (0.00, 0.35, 0.32), with 1 C at 1.34 Å and 4 Ti at 1.93 to 2.12 Å. Energies are counted from the interstitial's lowest form. The lowest hops are one of 1.49 Å along ⟨110⟩, with its saddle at 0.42 eV; one of 0.92 Å along a, at 0.72 eV; one of 2.61 Å along ⟨201⟩, at 0.82 eV in the smaller cell; one of 1.55 Å along c, at 0.90 eV. A saddle that is given only for the smaller cell couldn't be followed into the larger. Of 40 candidate hops, 4 were followed to a saddle. As the potential relaxes them, without DFT, the hops that it followed to a saddle cross the crystal in the ab plane at 0.72 eV, which is at best an upper limit. That figure doesn't count as a value. Halfway along, and roughly relaxed by the potential in the smaller cell, one hop whose saddle wasn't reached lies at 0.03 eV (though its saddle is probably over 0.22). The search broke down there, so that is no result. Its band had its highest image at 20.37 eV when given up, which is no result either. The search was then repeated with PET-OMat as the potential. As the potential relaxes them, without DFT, the hops that it followed to a saddle cross the crystal in the ab plane at 0.36 eV, which is at best an upper limit. That figure doesn't count as a value. Halfway along, and roughly relaxed by the potential in the smaller cell, one hop whose saddle wasn't reached lies at 0.09 eV. The search broke down there, so that is no result. Its band had its highest image at 5.39 eV when given up, which is no result either. Every barrier, place, length and energy here, but the perfect crystal's, comes from structures that the learned potential relaxed and DFT didn't. Fixed settings of the search for hops, unless a run says otherwise: BFGS relaxes the defect's forms to 0.015 eV/Å or for 150 steps, whichever comes first. A band starts with 5 to 9 images between its ends, and has springs of 1 eV/Å² and the improved tangent. FIRE moves it to 0.3 eV/Å or for 25 steps, and then, with its top image climbing and looser limits for the others, to 0.04 eV/Å or for 80 steps. A band that passes a resting place is split there. A top image that hasn't settled is then moved on its own, by BFGS. A hop is given up if its ends relax to other places, if over 0.12 eV/Å is left on its top image, or if an atom jumps over 2.2 Å between images. In a larger cell BFGS relaxes each form and saddle to 0.01 eV/Å or for 110 steps, with a saddle kept from moving along its band. Any band still running 120 minutes into the search is stopped, and so is any relaxation at 180 minutes. Within one search, any second potential only recalculates the energies, with no atom moved, and its figures aren't given here.", "The remaining notes are on the crystal's structure and ground state.", "The crystal lies 6 meV per atom above another structure of this formula, one from our own calculations in space group I4_1/amd."]}, "run_times": {"this_calculation": ["The learned potential PET-MAD, relaxations and nudged elastic bands for an interstitial's hops (65 atoms, at least 4 paths, minima and saddles relaxed again with 321 atoms): 96 min on 16 vCPUs (AMD EPYC).", "The learned potential PET-OMat, relaxations and nudged elastic bands for an interstitial's hops (65 atoms, at least 4 paths, minima and saddles relaxed again with 321 atoms): 20 min on 16 vCPUs (Intel Xeon).", "Together these used 31 vCPU-hours."]}}